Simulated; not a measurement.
{"formula": "Sr3CaPa2N6", "space_group": "C2/m", "property": "effective masses", "method": {"name": "r²SCAN without spin–orbit coupling or phonons, as the bare bands' conductivity masses, averaged over each edge's carriers at 300 K", "program": "Our DFT code and BoltzTraP2 26.3.1", "known_error": "We have no test on f bands, whose masses depend strongly on the functional."}, "notes": ["A carrier's mass is the harmonic mean over directions.", "The distance to the next band is the least at one k-point, among the states within 0.1 eV of the edge.", "Values are capped at 50 mₑ. A heavier mass is only rough, and the interpolation's noise can make it far too light.", "In reality an actinide's 5f bands are much changed by spin–orbit coupling and by correlation, which are left out, so the figures for any edge that is made of them are only a rough guide.", "Coordinates of k are in the reciprocal axes of the conventional cell.", "The remaining notes are on the crystal's structure and ground state.", "Few compounds of Pa have been made, so a missing competing phase is likelier than usual.", "The gap in r²SCAN is typically 20 to 30% too narrow, by our tests.", "With spin–orbit coupling a gap in r²SCAN is usually too narrow, so it needn't be nearer the real one than the gap without."], "structure": {"cell": {"a": 15.661, "b": 3.642, "c": 7.311, "beta": 104.75}, "sites": [["Sr", "2a", 0, 0, 0], ["Sr", "4i", 0.3384, 0, 0.6659], ["Ca", "2c", 0, 0, 0.5], ["Pa", "4i", 0.3359, 0, 0.1751], ["N", "4i", 0.1675, 0, 0.6204], ["N", "4i", 0.1809, 0, 0.0547], ["N", "4i", 0.4786, 0, 0.2442]], "relaxed_in": "r²SCAN", "starting_structure": "a calculated one from the Alexandria database"}, "values": {"electron_mass_mₑ": 0.62, "electron_masses_by_direction_mₑ": {"along c": 0.44, "along b": 0.5, "normal to the bc plane": 1.9}, "electron_density_of_states_mass_mₑ": 0.72, "effective_density_of_conduction_states_at_300_K_per_cm3": 1.5e+19, "conduction_bottom_at": "zone-boundary point k = (1, 0, 0)", "distance_to_the_next_conduction_band_eV": 0.54, "hole_mass_mₑ": 2.2, "hole_masses_by_direction_mₑ": {"along a": 0.88, "along b": 5.2, "normal to the ab plane": "over 50"}, "hole_density_of_states_mass_mₑ": 4.6, "effective_density_of_valence_states_at_300_K_per_cm3": 2.5e+20, "valence_top_at": "zone-boundary point k = (1, 0, 0)", "distance_to_the_next_valence_band_eV": 0.14}, "ground_state": {"method": "r²SCAN", "program": "our DFT code", "energy_above_hull_meV_per_atom": 29, "magnetic_order": "none"}, "repeats": [{"of": "a calculation of effective masses", "report": ["Carrier masses, on the structure that our DFT code relaxed, by BoltzTraP2 on VASP's bands in r²SCAN without spin–orbit coupling, whose gap is 1.26 eV. They are averaged over the carriers in all of a band edge's valleys at 300 K, with one relaxation time. Below, k is in the reciprocal axes of the conventional cell.", "Electrons, whose edge lies at the zone-boundary point k = (1, 0, 0): 0.44 mₑ along c, 0.49 along b and 1.94 normal to the bc plane, with a harmonic mean of 0.62. Their density-of-states mass, with all bands and valleys, is 0.72 mₑ. At the edge's own wavevector, the next band lies 0.84 eV higher. Among the states within 0.1 eV of the edge, that vertical distance falls to about 0.55 eV.", "Holes, whose edge lies at the zone-boundary point k = (1, 0, 0): 0.91 mₑ along a, 5.39 along b and 84 normal to the ab plane, with a harmonic mean of 2.30. Their density-of-states mass, with all bands and valleys, is 4.89 mₑ. At the edge's own wavevector, the next band lies 0.18 eV lower. Among the states within 0.1 eV of the edge, that vertical distance falls to about 0.13 eV.", "A mass over 50 mₑ is only rough, and the interpolation's noise can make it far too light.", "Each run chooses its own uniform k-mesh, which here has 288 points, so part of any difference from another run may be the mesh's.", "In reality an actinide's 5f bands are much changed by spin–orbit coupling and by correlation, which are left out, so the figures for any edge that is made of them are only a rough guide."], "run_times": {"this_calculation": ["BoltzTraP2, band interpolation and Boltzmann transport (12 atoms, 6 bands, 600 irreducible k-points): 6 s on 4 vCPUs (Intel Xeon)."]}}], "notes_on_the_results": {"notes": ["Holes, whose edge lies at the zone-boundary point k = (1, 0, 0): 0.88 mₑ along a, 5.23 along b and 96 normal to the ab plane, with a harmonic mean of 2.24. Their density-of-states mass, with all bands and valleys, is 4.62 mₑ. At the edge's own wavevector, the next band lies 0.19 eV lower. Among the states within 0.1 eV of the edge, that vertical distance falls to about 0.14 eV."]}, "run_times": {"this_property": ["Our DFT code, r²SCAN single point with band energies, 5 runs (12 atoms, 60 k-points): from 8 s (bands at 86 k-points) to 15 s (bands at 320 k-points) on 16 vCPUs (Intel Xeon), summing to 51 s.", "BoltzTraP2, band interpolation and Boltzmann transport (12 atoms, 6 bands, 600 irreducible k-points): 5 s on 4 vCPUs (AMD EPYC).", "Together these used 14 vCPU-minutes."]}}